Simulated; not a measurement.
{"formula": "LiLaTh2N4", "space_group": "Cmcm", "property": "relaxed structure and formation energy", "method": {"name": "r²SCAN", "program": "our DFT code", "known_error": "On compounds other than oxides and halides in our tests, it missed measured formation enthalpies by 0.06 eV per atom and volumes by 1.6% on average. Its competing phases and elements may have used any of our builds. Put on one zero, their energies agreed within 0.13 meV per atom in nine of ten, but about one magnetic run in fifty ended in another state."}, "notes": ["A learned potential took the relaxation's first steps, and DFT finished it. No distortion of lower symmetry was looked for, except any that an order of spins or orbitals brings, so the crystal may be unstable against one.", "The values with spin–orbit coupling rest on a further run, with no atom moved. All the others leave it out. In our tests on ThN and ThTe, the coupling raised the formation energy by 0.01 eV per atom in our DFT code, but by 0.06 and 0.03 in VASP.", "The hull is built from a list of measured and predicted phases of these elements, in the same method. Most of those were relaxed by a learned potential and then loosely by DFT, which in a few left the potential's cell as it was.", "In our tests the cohesive energies of Th to Cm missed by up to 1 eV per atom.", "A label such as N1 counts that element's sites, in the structure's order.", "The formation energy is relative to bcc Li, double hcp La, fcc Th and N₂ molecules.", "Our list of phases has no other structure of this formula, so none was compared.", "Thorium has no stable isotope, so this crystal is radioactive.", "With spin–orbit coupling a gap in r²SCAN is usually too narrow, so it needn't be nearer the real one than the gap without."], "structure": {"cell": {"a": 3.655, "b": 11.86, "c": 11.883}, "sites": [["Li", "4c", 0, 0.167, 0.25], ["La", "4c", 0, 0.9, 0.25], ["Th", "8f", 0, 0.3679, 0.5598], ["N", "4a", 0, 0, 0], ["N", "4c", 0, 0.5471, 0.25], ["N", "8f", 0, 0.2602, 0.1132]], "relaxed_in": "r²SCAN", "before_relaxation": {"source": "a calculated one from the Alexandria database", "space_group": "Cmcm", "cell": {"a": 3.662, "b": 11.887, "c": 11.912}, "sites": [["Li", "4c", 0, 0.1648, 0.25], ["La", "4c", 0, 0.9002, 0.25], ["Th", "8f", 0, 0.3678, 0.5595], ["N", "4a", 0, 0, 0], ["N", "4c", 0, 0.5456, 0.25], ["N", "8f", 0, 0.2594, 0.1125]]}}, "values": {"formation_energy_eV_per_atom": -1.564, "energy_above_hull_meV_per_atom": 3, "cohesive_energy_eV_per_atom": 6.13, "band_gap_eV": 0.92, "gap_is_direct": false, "least_direct_gap_eV": 1.27, "density_g_per_cm3": 8.59, "volume_Å3_per_atom": 16.1, "magnetic_order": "none", "formation_energy_with_spin_orbit_eV_per_atom": -1.567, "band_gap_with_spin_orbit_eV": 0.64, "least_direct_gap_with_spin_orbit_eV": 1.04, "dimensions_of_bonding": 3, "is_polar": false, "nearest_neighbours_Å": {"Li–N": 1.97, "Th–N": 2.42, "La–N": 2.53}, "neighbours": {"Li": "4 N (2 at 1.97 and 2 at 2.32 Å, the nearest two 112° apart) [LiN₄ tetrahedron, uneven bonds, angles 104 to 112°]", "La": "8 N (2 at 2.53, 4 at 2.95 and 2 at 3.20 Å, the nearest two 93° apart), 3 Li (1 at 3.17 and 2 at 3.31 Å), 2 La at 3.65 Å and 6 Th (2 at 3.90 and 4 at 4.00 Å)", "Th": "6 N at 2.42 to 2.51 Å, 2 Li at 2.94 Å, 5 Th (1 at 3.44, 2 at 3.63 and 2 at 3.65 Å) and 3 La (1 at 3.90 and 2 at 4.00 Å) [ThN₆ octahedron, angles 84 to 96°]", "N1": "4 Th at 2.51 Å and 2 La at 3.20 Å", "N2": "2 Li at 2.32 Å, 2 Th at 2.47 Å and 2 La at 2.53 Å", "N3": "1 Li at 1.97 Å, 3 Th (1 at 2.42 and 2 at 2.46 Å) and 2 La at 2.95 Å"}, "shortest_distances_of_other_pairs_Å": {"Li–Li": 3.65}, "lowest_mixture_of_other_formulas": [{"formula": "Th3N4", "space_group": "R-3m", "share_of_atoms": 0.438, "formation_energy_eV_per_atom": -1.84, "structure_is_from": "the Materials Project"}, {"formula": "Li2ThN2", "space_group": "P-3", "share_of_atoms": 0.312, "formation_energy_eV_per_atom": -1.214}, {"formula": "LaN", "space_group": "I4mm", "share_of_atoms": 0.25, "formation_energy_eV_per_atom": -1.531, "structure_is_from": "our own calculations"}], "energy_above_that_mixture_meV_per_atom": 3}, "notes_on_the_results": {"notes": ["Through its 4 N, Li shares edges with 3 La and 4 Th, and corners with 2 Li (Li–N–Li 104°), 2 La and 2 Th. Through its 8 N, La shares faces with 2 La, edges with 3 Li and 10 Th, and corners with 2 Li, 2 La and 4 Th. Through its 6 N, Th shares edges with 2 Li, 5 La and 5 Th, and corners with 1 Li, 2 La and 3 Th (Th–N–Th 132 to 180°).", "The LaN in the mixture lies 12 meV per atom below a measured form, which is in space group Fm-3m (COD 1537959).", "No moments survive from a start with parallel spins.", "The band gap is indirect, from the zone-boundary point k = (0.5, 0.5, 0) to the zone-boundary point k = (0, 1, 0). The least direct gap lies at the zone-boundary point k = (0, 1, 0). Here k is in the reciprocal axes of the conventional cell.", "At its size, the gap in r²SCAN is typically 20 to 40% too narrow, by our tests, and can be under half the real one."]}, "run_times": {"relaxation_and_ground_state": ["The learned potential PET-MAD, first guess at the structure, which DFT may not use (16 atoms): 11 s on 4 vCPUs (AMD EPYC).", "Our DFT code, r²SCAN single point, 3 runs (16 atoms): from 19 s (81 k-points) to 34 s (180 k-points) on 4 vCPUs (Intel Xeon), summing to 81 s.", "Our DFT code, r²SCAN relaxation (16 atoms, 80 k-points, 7 steps): 8 s on 16 vCPUs (AMD EPYC).", "Our DFT code, r²SCAN single point with band energies, 2 runs (16 atoms, 96 k-points): 9 s (bands at 39 k-points) and 20 s (bands at 119 k-points) on 16 vCPUs.", "Our DFT code, r²SCAN single point with band energies (16 atoms, 96 k-points, bands at 23 k-points): 23 s on 4 vCPUs (Intel Xeon).", "Our DFT code, r²SCAN+SOC single point with band energies, 2 runs (16 atoms, 81 k-points): 12 s (bands at 12 k-points) and 23 s (with a search for the band edges over many further k-points) on 16 vCPUs (AMD EPYC).", "Together these used 27 vCPU-minutes."]}}